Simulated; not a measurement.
{"formula": "SrIrPdGaSn", "space_group": "P4/nmm", "property": "Mössbauer parameters", "of": {"nucleus": "119Sn"}, "method": {"name": "r²SCAN", "program": "dft", "known_error": "In our tests its isomer shifts missed 27 measured ones by 0.12 mm/s on average, and its splittings were typically a quarter off, and too large for tin(II)."}, "notes": ["The parameters are for atoms at rest. Velocities are for the γ ray of 23.87 keV. The splitting has the sign of eQVzz, for the excited level's tabulated quadrupole moment Q of −132 mb (Stone, IAEA, INDC(NDS)-0833, 2021).", "The isomer shift is against CaSnO₃ or SnO₂, from the density at the nucleus by a straight line that is fitted to the measured shifts of 27 sites. How well it ranks similar crystals hasn't been tested.", "Spin–orbit coupling is left out, which can move the gradients at and beside Ir and Sn. In our tests it moved some heavy elements' by next to nothing, and Bi's in Bi₂Se₃ by over half."], "structure": {"origin_choice": 2, "cell": {"a": 4.441, "c": 10.622}, "sites": [["Sr", "2c", 0.25, 0.25, 0.226], ["Ir", "2a", 0.75, 0.25, 0], ["Pd", "2c", 0.25, 0.25, 0.6472], ["Ga", "2c", 0.25, 0.25, 0.8909], ["Sn", "2b", 0.75, 0.25, 0.5]], "relaxed_in": "r²SCAN", "starting_structure": "a calculated one from the Open Quantum Materials Database"}, "values": {"sites": {"Sn": {"isomer_shift_mm_per_s": 1.9, "quadrupole_splitting_mm_per_s": 0.93, "Vzz_1e21_V_per_m2": -11.3, "asymmetry": 0, "Vzz_axis": "along c"}}}, "ground_state": {"method": "r²SCAN", "program": "dft", "energy_above_hull_meV_per_atom": 56, "magnetic_order": "none"}, "notes_on_the_results": {"notes": ["By Löwdin's projections, Sn's valence shell holds 1.37 s and 2.67 p electrons, of which the p orbital along the axis of Vzz holds 1.01 electrons, and the two across it 0.83 each on average. These counts move charge from anions to cations, so they compare only between sites with like neighbours, and to about 0.03 electron. In our tests an imbalance of under 0.2 electron followed the gradient poorly. In a few test crystals an s electron was worth about +3.6 mm/s of shift, and a p electron −0.4."]}, "run_times": {"this_property": ["r²SCAN single point with electric field gradients (10 atoms, 1,960 k-points): 20 s on 16 vCPUs (Intel Xeon).", "r²SCAN single point with electric field gradients (10 atoms, 864 k-points): 53 s on 4 vCPUs (Intel Xeon).", "r²SCAN single point (10 atoms, 432 k-points): 40 s on 4 vCPUs (Intel Xeon).", "Together these used 12 vCPU-minutes."]}}